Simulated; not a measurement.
{"formula": "Yb2RuOsO6", "space_group": "C2/m", "property": "magnetic ground state among collinear orders", "method": {"name": "r²SCAN", "program": "dft", "known_error": "On compounds of Ce, Yb and the actinides in our tests, it told rightly whether a magnet has a net moment or is an antiferromagnet in 29 of 41, and gave moments to 30 of 43 that have no magnetic order. Its competing phases and elements may have used any of our builds. Put on one zero, their energies agreed within 0.13 meV per atom in nine of ten, but about one magnetic run in fifty ended in another state."}, "notes": ["The moments are spins alone, and a site's is that within a sphere whose radius is about 0.4 of its atom's shortest bond. That holds only a third to three quarters of a 4d or 5d ion's spin.", "A label such as O1 counts that element's sites, in the structure's order.", "The values with spin–orbit coupling rest on a further run, with no atom moved and the spins started along c. All the others leave it out.", "r²SCAN binds trivalent Yb too weakly, by about 0.6 eV for each Yb atom beyond its usual error, and divalent YbCl₂ by 0.4, in our tests against measurement. It also puts Yb's filled 4f levels too high, which narrows the gap of a compound of divalent Yb or closes it.", "The magnetic orders were compared without spin–orbit coupling, which is strong on Ru and Os, and can change which is lowest.", "r²SCAN can give a metal moments that are too large, or that the real one lacks, and can choose the wrong order."], "caution": "Some of these results are doubtful; see the notes after them.", "values": {"magnetic_order": "ferromagnetic", "kind_of_order_is_decided_in_this_method": true, "net_moment_μB_per_formula_unit": 4.0, "magnetisation_T": 0.4, "site_moments_μB": {"Yb": 0.54, "Ru": 0.52, "Os": 1.02, "O1": 0.12, "O2": 0.11}, "spin_polarisation_at_fermi_level_percent": -100, "whole_band_gap_of_the_insulating_spin_eV": 1.58, "with_spin_orbit": {"sizes_of_spin_moments_μB": {"Yb": 0.46, "Ru": 0.49, "Os": 0.93}, "net_spin_moment_μB_per_formula_unit": 3.61}, "without_it_on_the_same_k_points": {"sizes_of_spin_moments_μB": {"Yb": 0.54, "Ru": 0.52, "Os": 1.02}, "net_spin_moment_μB_per_formula_unit": 4.0}, "list_of_orders": [{"order": "parallel spins", "energy_meV_per_magnetic_atom": 0}, {"order": "spins opposed in none of the Os–Os pairs at 5.47 Å, all at 5.50 Å and none of the Os–Yb pairs at 3.25 Å (no moment on Ru)", "energy_meV_per_magnetic_atom": 18.0}, {"order": "spins opposed in all of the Os–Os pairs at 5.47 Å, none at 5.50 Å and all of the Os–Yb pairs at 3.25 Å (no moment on Ru)", "energy_meV_per_magnetic_atom": 24}]}, "structure": {"cell": {"a": 9.519, "b": 5.41, "c": 5.539, "beta": 125.16}, "sites": [["Yb", "4i", 0.2504, 0, 0.7241], ["Ru", "2a", 0, 0, 0], ["Os", "2d", 0, 0.5, 0.5], ["O", "4i", 0.257, 0, 0.1365], ["O", "8j", 0.0708, 0.2516, 0.3259]], "relaxed_in": "r²SCAN", "starting_structure": "a calculated one from the Alexandria database"}, "ground_state": {"method": "r²SCAN", "program": "dft", "energy_above_hull_meV_per_atom": 174}, "notes_on_the_results": {"notes": ["By their coarse meshes of k-points, the list's energies can be several meV off.", "The polarisation is averaged over about 0.1 eV, and is negative since it favours the minority spin.", "The pairs of Ru and Os spins that O bridges at over 140° are Os–O–Ru at 3.87 Å (148°) and 3.89 Å (142°).", "This is the lowest state found from 15 collinear starts. The list's distances and energies, per Yb or Ru or Os atom, are from rougher runs with fewer k-points, on the structure relaxed from parallel spins. With the two compared states relaxed and with the full k-points, the best other state lies 17.5 meV per Yb or Ru or Os atom higher. The list leaves out further states, from +24 up.", "It is a half-metal, with its gap in the majority spin.", "With an open 4f shell on Yb, the crystal may really have a gap: in our tests r²SCAN left none in NaYbS₂, to which HSE06 gave 2.2 eV."]}}